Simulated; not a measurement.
{"formula": "CaMo6S8", "space_group": "R-3", "property": "electron–phonon coupling and superconductivity", "method": {"name": "Harmonic phonons and their coupling to the electrons by linear response in r²SCAN, without spin–orbit coupling, and then the isotropic Eliashberg equations, with an assumed μ* of 0.13, the conventional value (arXiv:cond-mat/9604124), which we take at the phonons' root mean square energy", "program": "dft", "known_error": "In our tests on 39 superconductors it gave 0.3 to 5.5 times the measured transition temperature, and typically 1.3 times, on 20 its λ was typically 1.5 times the value inferred from experiment, and a few metals that hardly superconduct, or don't, got transitions of up to 12 K."}, "notes": ["The mesh of phonons stands for a supercell 11 Å wide. The electrons' smearing of 0.4 eV, with which the phonons were calculated, can hide a weak charge-density wave. For the sums over the Fermi surface, the phonons and their coupling were interpolated onto a much denser mesh.", "Our own script gets the gap at 0 K, which is Δ and not 2Δ, from the isotropic transition by Mitrović's fit, the coherence length from that gap, and the penetration depth from λ and the plasma energy, as means over directions for a crystal without defects."], "caution": "Some of these results are doubtful; see the notes after them.", "structure": {"cell": {"a": 9.242, "c": 11.374}, "sites": [["Ca", "3a", 0, 0, 0], ["Mo", "18f", 0.0158, 0.1728, 0.4024], ["S", "6c", 0, 0, 0.2396], ["S", "18f", 0.0068, 0.3777, 0.251]], "relaxed_in": "r²SCAN", "starting_structure": "a calculated one from the Materials Project"}, "values": {"electron_phonon_coupling_lambda": 1.85, "lambda_by_the_element_that_moves": {"Ca": 0.15, "Mo": 1.02, "S": 0.68}, "three_lowest_branches_share_of_lambda_percent": 16, "most_strongly_coupled_share_of_the_zone_that_gives_half_of_lambda_percent": 38, "superconducting_temperature_K": 24, "superconducting_temperature_at_other_mu_star_K": {"0.10": 26, "0.16": 21}, "superconducting_temperature_anisotropic_K": 24, "superconducting_temperature_by_mcmillans_formula_K": 21, "superconducting_temperature_by_allen_and_dynes_formula_K": 24, "superconducting_gap_meV": 4.8, "gap_spread_percent": 30, "london_penetration_depth_nm": 210, "coherence_length_nm": 2.5, "sommerfeld_coefficient_with_phonon_enhancement_mJ_per_K2_per_mol_of_formula_units": 70, "states_of_both_spins_at_fermi_level_per_eV_per_atom": 0.69, "plasma_energy_eV": 1.6, "root_mean_square_fermi_speed_1e6_m_per_s": 0.16, "coupling_weighted_logarithmic_mean_phonon_energy_meV": 14, "coupling_weighted_root_mean_square_phonon_energy_meV": 19, "lambda_times_mean_square_phonon_energy_meV2": 650, "phonon_energy_below_which_half_of_lambda_lies_meV": 15, "highest_phonon_energy_meV": 54}, "measured": ["Measured: superconducting temperature 8 K (Chevrel phase)."], "ground_state": {"method": "r²SCAN", "program": "dft", "energy_above_hull_meV_per_atom": 0, "magnetic_order": "none"}, "notes_on_the_results": {"notes": ["The anisotropic transition temperature is from equations that let the gap vary over the Fermi surface, and follow the density of states away from the Fermi level. At a quarter of that temperature, the middle 90% of the states at the Fermi level have gaps of 3.96 to 5.42 meV, a spread of 30% of their mean.", "With an eighth of the points on the mesh for the Fermi surface, λ comes out within 1%, and the transition 0.1 K higher. The density of states on the mesh for the Fermi surface is 6% above the converged one, so λ is probably about as much too high. The figure that is given for the states at the Fermi level is the converged one, and not the mesh's. The phonons' own mesh wasn't refined. At q = (0, 0, 1.5) and q = (0.5, 0, 0.5) in the reciprocal axes of the cell that is given, where a distortion would double the primitive cell, the phonons are merely interpolated, so an instability there could be missed.", "Its λ is over 1.3, and one so large is often overstated. In our test, three compounds with one got about two to four times the λ that measurements give. Spin fluctuations are left out, and if they are strong here they would lower the transition, or remove it.", "The remaining notes are on the crystal's structure and ground state.", "The ground state's Fermi level lies about 0.3 eV below a gap of about 1.3 eV, with 2 holes between them for every 15 atoms."]}, "run_times": {"this_property": ["r²SCAN single point (15 atoms, 32 k-points): 5 s on 4 vCPUs (AMD EPYC).", "r²SCAN single point (15 atoms, 324 k-points): 8 s on 16 vCPUs (AMD EPYC).", "r²SCAN relaxation (15 atoms, 128 k-points, 2 steps): 5 s on 16 vCPUs (AMD EPYC).", "r²SCAN DFPT electron–phonon coupling with its ground state, Boltzmann resistivity and Eliashberg equations (15 atoms, 108 k-points, 4-point q-mesh, 2,048-point fine k- and q-mesh): 51 min on 60 vCPUs (Intel Xeon).", "Together these used 51 vCPU-hours."]}}